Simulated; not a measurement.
{"formula": "NaCaBeSi2O6F", "space_group": "P2_12_12_1", "property": "relaxed structure and formation energy", "method": {"name": "r²SCAN", "program": "dft", "known_error": "On oxides and halides in our tests, it missed measured formation enthalpies by 0.07 eV per atom and volumes by 1% on average. Its competing phases and elements may have used any of our builds. Put on one zero, their energies agreed within 0.13 meV per atom in nine of ten, but about one magnetic run in fifty ended in another state."}, "notes": ["A learned potential took the relaxation's first steps, and DFT finished it. No distortion of lower symmetry was looked for, except any that an order of spins or orbitals brings, so the crystal may be unstable against one.", "The hull is built from a list of measured and predicted phases of these elements, in the same method. Most of those were relaxed by a learned potential and then loosely by DFT, which in a few left the potential's cell as it was.", "A label such as Si1 counts that element's sites, in the structure's order.", "Our list of phases has no other structure of this formula, so none was compared.", "The gap in r²SCAN is typically 20 to 30% too narrow, by our tests."], "values": {"formation_energy_eV_per_atom": -3.146, "energy_above_hull_meV_per_atom": 0, "cohesive_energy_eV_per_atom": 6.0, "band_gap_eV": 6.19, "gap_is_direct": false, "least_direct_gap_eV": 6.3, "density_g_per_cm3": 2.98, "volume_Å3_per_atom": 11.31, "magnetic_order": "none", "dimensions_of_bonding": 3, "is_polar": false, "nearest_neighbours_Å": {"Be–F": 1.59, "Be–O": 1.59, "Si–O": 1.59, "Na–O": 2.33, "Ca–O": 2.34}, "neighbours": {"Na": "6 O (5 at 2.33 to 2.55 and 1 at 2.95 Å), 2 F at 2.41 and 2.77 Å and 1 Be at 2.94 Å [distorted NaO₆F₂ square antiprism]", "Ca": "7 O (6 at 2.34 to 2.64 and 1 at 3.03 Å), 1 F at 2.47 Å and 1 Be at 2.97 Å", "Be": "1 F at 1.59 Å and 3 O (1 at 1.59, 1 at 1.64 and 1 at 1.65 Å) [BeFO₃ tetrahedron, angles 105 to 114°]", "Si1 and Si2": "4 O at 1.59 to 1.66 Å [SiO₄ tetrahedron, angles 105 to 116°]", "O1": "1 Si at 1.61 Å, 1 Be at 1.65 Å and 2 Ca at 2.43 and 2.64 Å", "O2": "1 Si at 1.59 Å, 2 Ca at 2.34 and 2.39 Å and 1 Na at 2.55 Å", "O3": "2 Si at 1.66 Å (123° apart) and 2 Na at 2.37 and 2.95 Å", "O4": "2 Si at 1.66 Å (122° apart), 1 Na at 2.48 Å and 1 Ca at 3.03 Å", "O5 and O6": "1 Si at 1.60 to 1.61 Å, 1 Be at 1.59 to 1.64 Å, 1 Ca at 2.37 to 2.38 Å and 1 Na at 2.33 to 2.47 Å", "F": "1 Be at 1.59 Å, 2 Na at 2.41 and 2.77 Å and 1 Ca at 2.47 Å"}, "shortest_distances_of_other_pairs_Å": {"Be–Si": 2.82, "Si–Si": 2.91, "Na–Si": 3.03, "Ca–Si": 3.35, "Na–Ca": 3.37, "Ca–Ca": 3.88}, "lowest_mixture_of_other_formulas": [{"formula": "Na2BeSi2O6", "space_group": "Fdd2", "share_of_atoms": 0.458, "formation_energy_eV_per_atom": -2.802, "structure_is_from": "the Materials Project"}, {"formula": "Ca2BeSi2O7", "space_group": "P-42_1m", "share_of_atoms": 0.25, "formation_energy_eV_per_atom": -3.238, "structure_is_from": "the Materials Project"}, {"formula": "CaF2", "space_group": "Fm-3m", "share_of_atoms": 0.125, "formation_energy_eV_per_atom": -4.245, "structure_is_from": "the Materials Project"}, {"formula": "SiO2", "space_group": "P3_221", "share_of_atoms": 0.094, "formation_energy_eV_per_atom": -3.021, "structure_is_from": "the Materials Project"}, {"formula": "Be2SiO4", "space_group": "R-3", "share_of_atoms": 0.073, "formation_energy_eV_per_atom": -3.012, "structure_is_from": "the Materials Project"}], "energy_above_that_mixture_meV_per_atom": -19}, "measured": ["Measured at an unlisted temperature: a = 7.401 Å, b = 7.412 Å and c = 9.990 Å (Grice and Hawthorne, The Canadian Mineralogist 27, 193, 1989; COD 9004202). The relaxed volume is 0.9% smaller. In the measured cell, the relaxed fractional coordinates put every atom within 0.05 Å of its measured place.", "Measured: density 2.948 g/cm³ (leucophanite).", "Measured: density 2.96 g/cm³ (leucophanite, measured specific gravity).", "Measured: density 3 g/cm³ (leucophanite).", "Measured: volume 11.42 Å³/atom (diffraction).", "Measured: volume 11.37 Å³/atom (diffraction)."], "structure": {"cell": {"a": 7.38, "b": 7.401, "c": 9.941}, "sites": [["Na", "4a", 0.1054, 0.183, 0.2454], ["Ca", "4a", 0.0781, 0.1452, 0.7609], ["Be", "4a", 0.1206, 0.8589, 0.5332], ["Si", "4a", 0.0984, 0.8579, 0.0242], ["Si", "4a", 0.2349, 0.4907, 0.9998], ["O", "4a", 0.0784, 0.4119, 0.903], ["O", "4a", 0.0906, 0.8546, 0.8643], ["O", "4a", 0.1011, 0.4141, 0.4107], ["O", "4a", 0.1458, 0.657, 0.0904], ["O", "4a", 0.1779, 0.6622, 0.5949], ["O", "4a", 0.244, 0.992, 0.0901], ["F", "4a", 0.1232, 0.8519, 0.3738]], "relaxed_in": "r²SCAN", "before_relaxation": {"source": "a measured one from the Crystallography Open Database", "space_group": "P2_12_12_1", "cell": {"a": 7.401, "b": 7.412, "c": 9.99}, "sites": [["Na", "4a", 0.1021, 0.1782, 0.2465], ["Ca", "4a", 0.0788, 0.1462, 0.7599], ["Be", "4a", 0.12, 0.8592, 0.5307], ["Si", "4a", 0.1, 0.858, 0.0241], ["Si", "4a", 0.2371, 0.4917, 0.9994], ["O", "4a", 0.08, 0.4129, 0.903], ["O", "4a", 0.0912, 0.8548, 0.8645], ["O", "4a", 0.0986, 0.4136, 0.4111], ["O", "4a", 0.1483, 0.658, 0.0895], ["O", "4a", 0.1769, 0.6626, 0.5935], ["O", "4a", 0.2447, 0.9924, 0.0892], ["F", "4a", 0.1216, 0.8526, 0.3729]]}}, "notes_on_the_results": {"notes": ["Through its 6 O and 2 F, Na shares a face with 1 Ca, edges with 2 Na, 2 Ca, 1 Be and 2 Si, and corners with 2 Be and 5 Si. Through its 7 O and 1 F, Ca shares a face with 1 Na, edges with 2 Na, 2 Ca, 2 Be and 1 Si, and corners with 1 Be and 6 Si. Through its 3 O and 1 F, Be shares edges with 1 Na and 2 Ca, and corners with 2 Na, 1 Ca and 3 Si. Through its 4 O, Si1 shares edges with 2 Na and 1 Ca, and corners with 1 Na, 2 Ca, 1 Be and 2 Si (Si–O–Si 122 to 123°). Through its 4 O, Si2 shares corners with 4 Na, 4 Ca, 2 Be and 2 Si (Si–O–Si 122 to 123°).", "The formation energy is relative to bcc Na, fcc Ca, hcp Be, diamond Si, O₂ molecules and F₂ molecules.", "The relaxed crystal is itself among the listed phases, one from the Materials Project, and the Materials Project or the COD lists a sample in its space group.", "No moments survive from a start with parallel spins.", "The band gap is indirect, from a point near k = (0.29, 0.46, 0.06) to Γ. The least direct gap lies at Γ. Here k is in the reciprocal axes of the conventional cell."]}, "run_times": {"relaxation_and_ground_state": ["The learned potential PET-MAD, first guess at the structure, which DFT may not use (48 atoms): 19 s on 4 vCPUs (AMD EPYC).", "r²SCAN single point, 2 runs (48 atoms): 21 s (3×3×3 k-mesh, spin-polarised) and 25 s (72 k-points) on 16 vCPUs (AMD EPYC).", "r²SCAN relaxation (48 atoms, 3×3×3 k-mesh, 4 steps): 22 s on 16 vCPUs (AMD EPYC).", "r²SCAN single point with band energies, 2 runs (48 atoms, 3×3×3 k-mesh): 18 s (bands at 11 k-points) and 34 s (bands at 43 k-points) on 16 vCPUs (AMD EPYC).", "Together these used 33 vCPU-minutes."]}}